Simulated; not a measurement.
{"formula": "AgVO3·H2O", "space_group": "Pnma", "property": "point defect", "of": {"defect": "Ag vacancy"}, "method": {"name": "r²SCAN+rVV10 supercell at one k-point, searched from several starting structures in PBEsol, corrected for its size, and set against HSE06's band edges", "program": "VASP 6.6.1, with our DFT code for the band edges and the permittivity, and pydefect 0.10.1 for the correction", "known_error": "This sort of defect wasn't checked systematically, but donors' levels deeper than 0.1 eV were 0.4 eV from measured ones on average, and anion vacancies' 0.6 eV, and localised holes were up to 0.8 eV too deep; formation energies were 0.5 eV off for Schottky and Frenkel pairs, nearly all in halides, and a like calculation of neutral oxygen vacancies was 0.8 eV off."}, "notes": ["Only the nearest neighbours are listed, so longer bonds may be left out. In such a compound of V, HSE06's gap may be too wide as well as too narrow, and the levels' depths err with it. The edges' error also passes into the formation energies of charged states, and of those with a shallow or localised carrier.", "The remaining notes are on the crystal's structure and ground state.", "r²SCAN+rVV10 puts Cu's and Ag's filled d levels too high, so such a compound's gap is typically 0.8 to 1.5 eV too narrow, and can close."], "caution": "Some of these results are doubtful; see the notes after them.", "values": {"host_band_gap_eV": 3.33, "stable_charges": [0, -1], "further_charges_may_be_stable": true, "transition_levels": [{"charges": "0/-1", "above_valence_band_eV": 0.99, "below_conduction_band_eV": 2.34, "kind": "hole localised at the defect"}], "formation_energy_with_fermi_level_at_valence_band_top_eV": {"0": 1.27, "-1": 2.26}, "formation_energy_with_fermi_level_in_mid_gap_eV": 0.59, "growth_for_these_energies": {"favours_the_defect": "most", "chemical_potentials_from_elements_at_0_K_eV": {"Ag": -0.02}, "in_equilibrium_with": ["the phases into which the crystal would decompose, in its place", "O₂ gas at 1000 K and 1 bar", "solid AgVO₃ from the Materials Project", "solid Ag₂V₄O₁₁ from the Materials Project"]}, "opposite_growth": {"chemical_potentials_from_elements_at_0_K_eV": {"Ag": 0.0}, "in_equilibrium_with": ["the phases into which the crystal would decompose, in its place", "elemental Ag"], "adds_to_formation_energy_eV": 0.02}, "unpaired_electrons": {"0": 1, "-1": 0}, "capture_of_a_carrier": {"charge_before": 0, "captures": "electron", "zero_phonon_line_eV": 2.34, "relaxation_energy_eV": 0.57, "mean_phonon_energy_meV": 107, "huang_rhys_factor": null, "classical_barrier_to_nonradiative_capture_eV": 1.36, "emission_peak_if_radiative_eV": 1.77, "emission_width_at_300_K_eV": 0.59}}, "structure": {"cell": {"a": 6.565, "b": 3.69, "c": 15.382}, "sites": [["Ag", "4c", 0.0861, 0.25, 0.0941], ["V", "4c", 0.3804, 0.25, 0.9387], ["O", "4c", 0.0842, 0.25, 0.4685], ["O", "4c", 0.1243, 0.25, 0.9453], ["O", "4c", 0.1995, 0.25, 0.2282], ["O", "4c", 0.4513, 0.25, 0.8372], ["H", "8d", 0.1427, 0.0449, 0.2608]], "relaxed_in": "r²SCAN+rVV10", "starting_structure": "a measured one from the Crystallography Open Database"}, "ground_state": {"method": "r²SCAN+rVV10", "program": "our DFT code", "energy_above_hull_meV_per_atom": 57, "magnetic_order": "none"}, "notes_on_the_results": {"notes": ["Charges from +1 to −1 were calculated, in a supercell of 128 atoms whose images lie 9.9 Å apart. There, at one mean-value k-point, away from Γ, VASP relaxed eight defect structures with PBEsol, and then, with r²SCAN+rVV10, the best at each charge that the defect held. A relaxation stops, often at its first step in the second functional, once it is predicted to gain under 4 meV more in the first or 8 meV in the second, and that gain is counted. One that runs out of steps may have up to 50 meV left. The size correction (after Kumagai and Oba) uses a static permittivity taken as 6.3 to 14.6 by axis. In our DFT code's perturbation theory with r²SCAN a polar vibration is too near zero in frequency to fix the permittivity, and that vibration is taken as real and very soft.", "Aligned by the mean electrostatic potential, HSE06's valence-band top lies 0.73 eV below r²SCAN+rVV10's, and its conduction-band bottom 0.57 eV above r²SCAN+rVV10's, whose gap is 2.04 eV with the supercell's settings. Unless it is said below, a deep level stays put while those edges move, so its depth changes by that edge's shift.", "At the level (0/−1) the hole is localised on a single Ag (one with 4 O neighbours). Its energy is taken from the orbital that it empties, in the distorted cell with that orbital filled, since r²SCAN would spread it out, and moves with the valence-band top from r²SCAN to HSE06. It isn't known whether the defect can turn positive, since no starting structure put a second hole into the first one's distortion.", "At a charge of −1, one O atom nearby moves 1.0 Å away from the site, and then has 2 H at 0.97 Å. At a charge of 0 the defect has the localised hole. 59% of its orbital is on one Ag, with 8% on one O nearby. The Ag's 4 bonds to O, of 2.20 to 2.42 Å, shorten by 0.12 Å.", "These energies put the crystal 57 meV per atom above its competing phases of other formulas, so it is taken as level with them, which narrows the chemical potentials' range or fixes them.", "At a charge of 0 the defect can capture an electron from the conduction-band bottom, which frees 2.34 eV. The atoms then move, by 5.1 amu^½ Å in mass-weighted distance, and give 0.57 eV to phonons, so the emission peaks at 1.77 eV. Of that relaxation, 0.24 eV is the correction for the cell's size, mostly for the ions' polarisation beyond it. The motion and its forces are only those within the cell. By the forces that set off that motion, the phonons' mean energy is 107 meV, and so the Huang–Rhys factor is 5.3. That makes the band 0.58 eV wide at half its height in the cold, and 0.59 eV at 300 K. The two states' parabolas cross 1.4 eV up, which is the classical barrier to capture without light. Any error in HSE06's gap passes into these energies. Stiff modes rule the phonons' mean energy, and far softer ones the atoms' motion, so that Huang–Rhys factor can't be trusted. The electron is taken from its band's edge, though by this method it first traps itself in this crystal, by 0.48 eV, which would lower the zero-phonon line by as much. In our tests in GaN, this method's emission peaks were 0.15 to 0.9 eV too low.", "By this method a hole also traps itself in the perfect crystal, by 0.59 eV, so no more than the rest of its depth binds it to the defect.", "With the Fermi level at the valence-band top, the formation energy is 2.29 eV at a charge of +1. By these runs that charge is never stable, and in a larger cell the defect may not keep it.", "H₂ and O₂ are taken as no richer than at 1000 K and 1 bar, and all else is at 0 K. With the Fermi level less than 1.08 eV below the conduction-band bottom its energy is below zero, so it would form until it had pushed the Fermi level back. No growth is in equilibrium with so unstable a crystal. Its own atoms' chemical potentials are on average 0.06 eV higher than those that are used, and one element's may be many times that, which would shift the formation energies, but not the levels.", "The remaining notes are on the crystal's structure and ground state.", "The crystal's relaxation moved far from the starting structure.", "Its volume ends 9% smaller and its cell's a ends 8% shorter than in the measured structure from which it began. The calculation leaves out thermal and zero-point expansion."]}, "run_times": {"this_property": ["Our DFT code, r²SCAN single point (32 atoms, 24 k-points): 12 s on 4 vCPUs (AMD EPYC).", "Our DFT code, r²SCAN single point (32 atoms, 108 k-points): 17 s on 16 vCPUs (AMD EPYC).", "Our DFT code, r²SCAN single point with band energies, 3 runs (32 atoms, 24 k-points): from 10 s (bands at 25 k-points) to 14 s (bands at 36 k-points) on 16 vCPUs (AMD EPYC), summing to 38 s.", "Our DFT code, HSE06 single point with band energies (32 atoms, 24 k-points, bands at 3 k-points): 2.7 min on 16 vCPUs (AMD EPYC).", "Our DFT code, r²SCAN single point with band energies (32 atoms, 64 k-points, bands at 4 k-points): 9 s on 16 vCPUs (AMD EPYC).", "Our DFT code, r²SCAN DFPT Γ-point phonons, permittivity and Born charges with their ground state (32 atoms, 40 k-points, further k-points of its own for the field's response): 76 s on 16 vCPUs (AMD EPYC).", "pydefect, finite-size charge corrections, 13 runs: 2 to 13 s each on 4 vCPUs (AMD EPYC), summing to 64 s.", "Its runs, timed or not, include those on the perfect crystal, and any on an element, but not those behind its hull of competing phases."]}}